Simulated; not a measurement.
{"formula": "Sc9Ni5Ge8", "space_group": "Immm", "property": "orbital make-up of the electronic states", "method": {"name": "r²SCAN, with Löwdin's projections of the states", "program": "our DFT code", "known_error": "In our tests on 61 crystals, our DFT code and VASP agreed within 0.05 eV on a centre and 1 point on a share nine times in ten, but another choice of orbitals often changes a share by 10 to 60% of itself, and typically moves a centre by 0.1 eV, or by 0.3 for an early metal's d and 0.7 for a metal's p."}, "notes": ["Our DFT code projects the states on free atoms' orbitals, made orthogonal by Löwdin's method, and our own script averages over energy, so counts and shares are approximate.", "A shell's centre is the mean energy of the middle 80% of its filled states, over all its element's atoms, and its marks are the means around their 10% and 90% points. Its count includes its share of the bonds, so a formally empty shell has one too.", "Energies are from the Fermi level, and states are counted down to −12 eV, or −17 for Sc 3d, Ge 4s and Ge 4p. A shell may have gaps between its marks, so its centre is a mean and needn't be a level. Weight in a distant band can pull a mark far out, and the centre too.", "Densities of states are of both spins, and are converged to about 5%, except beside narrow peaks and in dips. Those at the Fermi level are averaged over about 0.1 eV, so beside a steep edge they take in its tail.", "The rest of the states lies in shells that aren't named, such as most elements' outer s, or in no orbital, as between the atoms. Most metals' empty p shells aren't projected on, so their neighbours' counts and shares take in part of that weight.", "The d shell of Sc is wide enough to take in part of the neighbours' states, so its weight in the filled states and at the Fermi level can be too high."], "structure": {"cell": {"a": 3.926, "b": 8.983, "c": 21.049}, "sites": [["Sc", "2a", 0, 0, 0], ["Sc", "4j", 0.5, 0, 0.2253], ["Sc", "4j", 0.5, 0, 0.3884], ["Sc", "8l", 0, 0.2995, 0.4145], ["Ni", "2c", 0.5, 0.5, 0], ["Ni", "8l", 0, 0.2261, 0.1946], ["Ge", "4g", 0, 0.3223, 0], ["Ge", "4i", 0, 0, 0.1323], ["Ge", "8l", 0, 0.1402, 0.305]], "relaxed_in": "r²SCAN", "starting_structure": "a calculated one from the Materials Project"}, "values": {"filled_shells": {"Sc 3d": {"electrons_per_atom": 1.9, "centre_eV": -1.89, "lower_mark_eV": -6.0, "upper_mark_eV": -0.3}, "Ni 3d": {"electrons_per_atom": 8.9, "centre_eV": -2.09, "lower_mark_eV": -3.4, "upper_mark_eV": -1.0}, "Ge 4s": {"electrons_per_atom": 1.4, "centre_eV": -9.09, "lower_mark_eV": -10.8, "upper_mark_eV": -5.5}, "Ge 4p": {"electrons_per_atom": 3.3, "centre_eV": -3.08, "lower_mark_eV": -5.5, "upper_mark_eV": -0.9}}, "states_at_the_fermi_level_per_eV_per_atom": 0.46, "mean_states_per_eV_per_atom_in_ranges_from_the_fermi_level": {"−1.5 to 0 eV": 0.76, "−0.3 to 0 eV": 0.54, "0 to 0.3 eV": 0.43, "0 to 1.5 eV": 0.6}, "shares_at_the_fermi_level_percent": {"Sc 3d": 58, "Ni 3d": 18, "Ge 4p": 13, "Ge 4s": 1, "the rest": 9}, "states_at_the_fermi_level_per_eV_per_atom_of_its_element": {"Sc 3d": 0.66, "Ni 3d": 0.37, "Ge 4s": 0.012, "Ge 4p": 0.17}}, "ground_state": {"method": "r²SCAN", "program": "our DFT code", "energy_above_hull_meV_per_atom": 61, "magnetic_order": "none"}, "notes_on_the_results": {"notes": ["Within 1.5 eV of the Fermi level the density of states, per eV and atom and averaged over about 0.1 eV, is highest (1.06) at −1.35 eV. Within 1.5 eV of the Fermi level it is lowest (0.37) at the upper end of that range."]}, "run_times": {"this_property": ["Our DFT code, r²SCAN single point with density of states (22 atoms, 9×9×9 k-mesh, 17×17×17 k-mesh for the density of states): 5.5 min on 16 vCPUs (AMD EPYC)."]}}